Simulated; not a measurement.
{"conductor": "Al3Sc (L12)", "boundary": "Σ3 (112)[1-10] symmetric tilt boundary", "disorientation_deg": 60.0, "guest": "W in place of Sc", "series": ["The resistance that guests add to the Σ3 (112)[1-10] symmetric tilt boundary of Al3Sc (L12)", "The resistance that W adds to conductors' grain boundaries"], "method": "Landauer transmission at zero bias between two semi-infinite perfect crystals, from plane-wave PAW DFT in our DFT code, in r²SCAN, PBEsol and LAK (the meta-GGA of Lebeda, Aschebrock and Kümmel), all on one structure. The junction's potential comes from a slab of 236 atoms, with about 15 Å or more of each crystal, k-points that span 38 Å or more, a Gaussian smearing of 0.1 eV and no search for lower electronic states. Each crystal's potential comes from a bulk run of its own. The plane waves fade out smoothly around 330 eV in r²SCAN, 330 eV in PBEsol and 570 eV in LAK. The conductance per area, G, is averaged over the electrons' energies at 300 K, with the atoms at rest, and is summed over 433 inequivalent k-points in r²SCAN, which the program refined. With G₁ and G₂ the perfect crystals' ballistic conductances, the specific resistance is 1/G − (1/G₁ + 1/G₂)/2, a formula that takes the arriving electrons' directions to be randomised. 1 fΩ m² is 10⁻¹⁵ Ω m². Those sizes and methods are of the cell with 1.22 guests per nm². The clean boundary has the same cutoffs, in its own repeat.", "structure_found_by": "The clean boundary is flat, ordered and at 0 K. 9,263 trials on interatomic potentials, ranked by the learned potential PET-MAD, proposed its forms, at the crystal's own composition. r²SCAN relaxed the best in a periodic bicrystal, whose boundaries are about 13 Å apart, and this is the lowest that ended soundly, or the simplest that ties with it. It was then set between two perfect crystals at r²SCAN's lattice, which were held at the offset of that bicrystal's grains, and r²SCAN relaxed the 19 Å between them again, in a slab with about 7 Å or more of each. At 0.61 guests per nm², a learned potential proposed the guest's sites, r²SCAN relaxed 6 of them, and the lowest sound one was taken. Each denser cell starts from that site in a smaller repeat, with no new search, so it needn't be the lowest form at its coverage, and whether it would form wasn't calculated. Every cell was relaxed as a bicrystal with guests at one of its two boundaries, whose grains could part and slide, and then between perfect crystals as the clean one was. The guests are an ordered array, and not a random one. The dilute guest had no moment over 0.1 μB, so no cell has spin.", "tests": "On 15 ordered grain boundaries in 11 conductors, 25 Å of each crystal in the slab changed the resistance by at most 0.5%. Relaxing a region about 10 Å thicker around each of those boundaries changed its resistance by at most 2%. As a second code, SIESTA with TBtrans repeated 200 of our smaller ordered boundaries in PBEsol, on the same structures and by the same formula. Of those, 95 had a guest, and 183 were drawn at random. It gave no result on 2 more. Our DFT code's whole resistance differed from SIESTA's by a median 1.3%, and by at most 20%. In seven null tests, in which the guest was the host's own atom in a shaken supercell, the resistance came within 1.5% of the clean boundary's, and our margin for a real change is twice that. Without the refined run, what the guests add in the main method moved by a median 0.2% of the clean boundary's resistance, and by at most 3%, in 51 cells of 19 cases. A null test at copper's coherent twin was then 3.6% off, so without that run the margin is 7% at a boundary that reflects under a tenth.", "lab_check": "We found no usable measurement of what a known amount of an impurity adds to a boundary's resistance. On elemental metals' clean boundaries this method missed its lab check, as in earlier studies, since real polycrystals resisted up to several times as much.", "the_dilute_site": {"about": "In r²SCAN, PBEsol and RPBE, on r²SCAN's structures, scaled to each method's lattice, at a fixed length and at 0 K. A negative energy favours the boundary over the guest's lowest such site in the bulk. In 20 tests, twice the area moved such an energy by about 0.04 eV on average (3 to 6% of the mean size), and by 0.2 eV at most. The lab check above isn't of these energies.", "sort": "in place of Sc", "distance_from_the_boundary's_plane_A": 2.03, "segregation_energy_eV": {"r²SCAN": -1.23, "PBEsol": -1.17, "RPBE": -1.13}}, "by_coverage": [{"guests_per_nm2": 0.61, "guests'_spacing_along_their_rows_and_between_those_A": [13.6, 12.1], "doubts": ["Some of these results are doubtful; see the notes after them."], "results": {"r²SCAN": {"specific_resistance_fOhm_m2": 1.89, "conductance_per_fOhm_m2": 0.2725, "perfect_crystal's_ballistic_conductance_per_fOhm_m2": 0.562, "percent_of_channels_reflected": 51.5, "program's_estimate_of_the_k_sum's_error_in_the_conductance_percent": 0.7}, "PBEsol": {"specific_resistance_fOhm_m2": 1.85, "conductance_per_fOhm_m2": 0.2758, "perfect_crystal's_ballistic_conductance_per_fOhm_m2": 0.564, "percent_of_channels_reflected": 51.1, "program's_estimate_of_the_k_sum's_error_in_the_conductance_percent": 0.7}, "LAK": {"specific_resistance_fOhm_m2": 1.9, "conductance_per_fOhm_m2": 0.2719, "perfect_crystal's_ballistic_conductance_per_fOhm_m2": 0.561, "percent_of_channels_reflected": 51.5, "program's_estimate_of_the_k_sum's_error_in_the_conductance_percent": 0.6}}, "clean_boundary's_specific_resistance_fOhm_m2": {"r²SCAN": 1.78, "PBEsol": 1.74, "LAK": 1.77}, "added_resistance_fOhm_m2": {"r²SCAN": 0.11, "PBEsol": 0.12, "LAK": 0.12}, "added_as_percent_of_the_clean": {"r²SCAN": 6, "PBEsol": 7, "LAK": 7}, "agreement": "All 3 methods with a value have it raise the resistance, by 6% to 7%.", "in_r²SCAN": {"guest's_neighbours_within_1.25_times_its_shortest_bonds_A": {"Al": [2.67, 2.68, 2.7, 2.71, 2.72, 2.76, 2.76, 2.8, 2.83, 2.87, 2.87]}, "widening_over_the_clean_boundary_A": -0.05, "grains'_slide_from_the_start_A": 0.06, "largest_change_in_a_distance_under_3.5_A_from_the_start_A": 0.06, "guest's_Bader_charge_e": -3.67}, "notes_on_the_results": {"doubts": ["In r²SCAN and PBEsol and LAK this cell or the clean one lacks the second, refined self-consistent run, so their difference is less sure.", "In the transmission's longer slab r²SCAN leaves a force of 0.10 eV/Å on a relaxed atom."]}}, {"guests_per_nm2": 1.22, "guests'_spacing_along_their_rows_and_between_those_A": [7.1, 11.6], "doubts": ["Some of these results are doubtful; see the notes after them."], "results": {"r²SCAN": {"specific_resistance_fOhm_m2": 2.03, "conductance_per_fOhm_m2": 0.2626, "perfect_crystal's_ballistic_conductance_per_fOhm_m2": 0.562, "percent_of_channels_reflected": 53.2, "program's_estimate_of_the_k_sum's_error_in_the_conductance_percent": 0.9}, "PBEsol": {"specific_resistance_fOhm_m2": 1.99, "conductance_per_fOhm_m2": 0.2662, "perfect_crystal's_ballistic_conductance_per_fOhm_m2": 0.565, "percent_of_channels_reflected": 52.9, "program's_estimate_of_the_k_sum's_error_in_the_conductance_percent": 0.9}, "LAK": {"specific_resistance_fOhm_m2": 2.04, "conductance_per_fOhm_m2": 0.2617, "perfect_crystal's_ballistic_conductance_per_fOhm_m2": 0.561, "percent_of_channels_reflected": 53.3, "program's_estimate_of_the_k_sum's_error_in_the_conductance_percent": 0.8}}, "clean_boundary's_specific_resistance_fOhm_m2": {"r²SCAN": 1.78, "PBEsol": 1.74, "LAK": 1.77}, "added_resistance_fOhm_m2": {"r²SCAN": 0.25, "PBEsol": 0.25, "LAK": 0.26}, "added_as_percent_of_the_clean": {"r²SCAN": 14, "PBEsol": 14, "LAK": 15}, "agreement": "All 3 methods with a value have it raise the resistance, by 14% to 15%.", "in_r²SCAN": {"guest's_neighbours_within_1.25_times_its_shortest_bonds_A": {"Al": [2.66, 2.67, 2.7, 2.71, 2.71, 2.77, 2.78, 2.8, 2.82, 2.87, 2.87]}, "widening_over_the_clean_boundary_A": -0.1, "grains'_slide_from_the_start_A": 0.16, "largest_change_in_a_distance_under_3.5_A_from_the_start_A": 0.2, "guest's_Bader_charge_e": -3.63}, "notes_on_the_results": {"doubts": ["In r²SCAN and PBEsol and LAK this cell or the clean one lacks the second, refined self-consistent run, so their difference is less sure.", "In the transmission's longer slab r²SCAN leaves a force of 0.10 eV/Å on a relaxed atom."]}}], "the_boundary": {"about": "In r²SCAN, for the clean boundary in the periodic bicrystal. A bond joins unlike atoms within 3.61 Å. An atom is disturbed if its neighbours lie, as a root mean square, over a tenth of the shortest bond from their places in either grain.", "lattice_constants_A": [4.087, 4.087, 4.087], "energy_J_m2": 0.94, "excess_volume_A3_per_A2": 0.29, "repeat's_area_A2": 81.8, "the_boundary's_plane_is": "no mirror or glide plane", "disturbed_atoms_per_nm2": 31.8, "net_bonds_missing_per_nm2": 4.9, "shortest_distances_A": {"bicrystal": {"Al–Al": 2.67, "Al–Sc": 2.76, "Sc–Sc": 3.05}, "bulk": {"Al–Al": 2.89, "Al–Sc": 2.89, "Sc–Sc": 4.09}}}, "structure_at_1.22_guests_per_nm2": {"guest's_place_among_the_atoms_between_counted_from_0": 36, "repeat_in_the_plane_A": [[11.5587, 0.0, 0.0], [0.0, 7.0782, 0.0]], "lower_crystal": {"fills_the_heights_below_A": 3.112, "vectors_A": [[5.7793, 0.0, 0.0], [0.0, 7.0782, 0.0], [-2.8897, 2.3594, 1.6684]], "atoms_A": [["Sc", 5.778, 2.24, 6.031], ["Al", 4.333, 2.24, 8.534], ["Al", 7.223, 2.24, 8.534], ["Al", 5.778, 4.599, 7.7]]}, "atoms_between_A": [["Al", 1.447, 2.243, 3.525], ["Al", 4.328, 2.244, 3.525], ["Al", 7.228, 2.246, 3.525], ["Al", 10.111, 2.246, 3.525], ["Al", -0.002, 6.952, 4.371], ["Al", 5.779, 6.95, 4.364], ["Sc", 8.671, 6.956, 4.357], ["Sc", 2.886, 6.949, 4.357], ["Al", 10.113, 4.605, 5.216], ["Al", 1.436, 4.6, 5.218], ["Al", 4.336, 4.594, 5.213], ["Al", 7.227, 4.601, 5.21], ["Al", 8.674, 2.244, 6.015], ["Al", 2.883, 2.243, 6.001], ["Sc", 5.788, 2.23, 6.02], ["Sc", -0.01, 2.241, 6.023], ["Al", 7.245, 6.942, 6.854], ["Al", 4.328, 6.936, 6.856], ["Al", 10.107, 6.948, 6.872], ["Al", 1.437, 6.943, 6.873], ["Al", 5.777, 4.575, 7.736], ["Al", -0.003, 4.588, 7.758], ["Sc", 2.89, 4.594, 7.775], ["Sc", 8.667, 4.617, 7.79], ["Al", 4.347, 2.21, 8.446], ["Al", 7.252, 2.218, 8.46], ["Al", 1.416, 2.23, 8.466], ["Al", 10.096, 2.232, 8.484], ["Sc", 5.8, 6.925, 9.311], ["Al", 2.905, 6.949, 9.366], ["Sc", 11.541, 6.939, 9.394], ["Al", 8.654, 6.952, 9.402], ["Al", 1.479, 4.701, 10.419], ["Al", 9.991, 4.649, 10.53], ["Al", 4.386, 4.671, 10.527], ["Al", 7.239, 4.637, 10.596], ["W", 8.644, 2.238, 10.728], ["Sc", 2.899, 2.292, 10.781], ["Al", 5.821, 2.231, 10.81], ["Al", 11.513, 2.349, 10.87], ["Al", 7.248, -0.002, 11.859], ["Al", 1.553, 0.041, 11.867], ["Al", 4.384, -0.018, 11.867], ["Al", 9.971, 0.051, 11.87], ["Al", 7.231, 2.593, 13.003], ["Sc", 0.031, 5.011, 13.005], ["Al", 10.015, 2.563, 13.043], ["Al", 4.428, 2.59, 13.045], ["Al", 1.47, 2.508, 13.102], ["Al", 5.795, 5.065, 13.554], ["Sc", 2.969, 4.981, 13.592], ["Sc", 8.61, 5.011, 13.599], ["Al", 10.165, 0.224, 14.551], ["Al", 1.414, 0.206, 14.568], ["Al", 7.194, 0.268, 14.577], ["Al", 4.374, 0.267, 14.592], ["Al", 8.666, 2.656, 15.42], ["Sc", -0.008, 2.625, 15.448], ["Al", 2.907, 2.634, 15.447], ["Sc", 5.8, 2.655, 15.455], ["Al", 10.145, 5.022, 16.121], ["Al", 1.427, 5.002, 16.125], ["Al", 7.232, 5.021, 16.183], ["Al", 4.35, 5.008, 16.185], ["Al", 5.788, 0.257, 17.061], ["Al", 0.009, 0.251, 17.055], ["Sc", 8.676, 0.269, 17.078], ["Sc", 2.897, 0.251, 17.081], ["Al", 1.455, 2.622, 17.9], ["Al", 10.123, 2.625, 17.901], ["Al", 4.344, 2.618, 17.912], ["Al", 7.228, 2.622, 17.913], ["Sc", 0.006, 4.984, 18.695], ["Al", 2.895, 4.974, 18.712], ["Al", 8.68, 4.985, 18.712], ["Sc", 5.789, 4.986, 18.709], ["Al", 4.343, 0.253, 19.572], ["Al", 1.451, 0.252, 19.568], ["Al", 10.122, 0.254, 19.568], ["Al", 7.232, 0.255, 19.571], ["Al", 5.787, 2.623, 20.408], ["Al", 0.008, 2.624, 20.402], ["Sc", 8.679, 2.619, 20.393], ["Sc", 2.897, 2.618, 20.395], ["Al", 7.239, 4.985, 21.23], ["Al", 4.338, 4.983, 21.231], ["Al", 1.455, 4.982, 21.229], ["Al", 10.119, 4.984, 21.229], ["Al", 8.677, 0.262, 22.069], ["Al", 2.897, 0.261, 22.07], ["Sc", 0.009, 0.262, 22.066], ["Sc", 5.787, 0.262, 22.067]], "upper_crystal": {"fills_the_heights_above_A": 22.491, "vectors_A": [[-5.7793, 0.0, 0.0], [0.0, -7.0782, 0.0], [2.8897, -2.3594, 1.6684]], "atoms_A": [["Sc", 5.787, 4.987, 18.737], ["Al", 7.232, 4.987, 21.24], ["Al", 4.342, 4.987, 21.24], ["Al", 5.787, 2.628, 20.406]]}}, "run_times": ["r²SCAN relaxation between two leads, in our DFT code (156 atoms): 12 s on one H200.", "r²SCAN relaxation of a bicrystal and its third vector, in our DFT code, 4 runs (120 to 240 atoms): 41 to 144 s each on 32 vCPUs (AMD EPYC, AMD EPYC 9755, Intel Xeon).", "r²SCAN relaxation between two leads, in our DFT code, 2 runs (156 to 312 atoms): 75 to 220 s each on 32 vCPUs (AMD EPYC).", "r²SCAN transmission in our DFT code (472 atoms): 387 s on one H100.", "PBEsol transmission in our DFT code, 2 runs (236 to 472 atoms): 114 to 370 s each on one H100.", "LAK transmission in our DFT code (472 atoms): 3,462 s on one H100.", "r²SCAN transmission in our DFT code, 2 runs (236 atoms): 1,796 to 2,366 s each on 32 vCPUs (Intel Xeon).", "LAK transmission in our DFT code, 2 runs (236 atoms): 2,764 to 4,050 s each on 32 vCPUs (AMD EPYC).", "PBEsol transmission in our DFT code (236 atoms): 1,681 s on 32 vCPUs (AMD EPYC)."]}